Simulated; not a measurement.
{"formula": "Y2Ru2In", "space_group": "Immm", "property": "surface energy and work function", "of": {"face": "(0 0 1)", "termination": "Y, with Ru2In at 1.74 Å beneath it as cut"}, "method": {"name": "r²SCAN on a slab", "program": "dft", "known_error": "In our r²SCAN tests, work functions were 0.2 eV too low on average and up to 0.7 (37 faces of 16 crystals), and five elements' mean surface energies within 21% of measurement; compounds' are untested."}, "notes": ["The surface stress is rough: in our test on one face of a metal, it went from 0.8 to 1.9 N/m with the mesh and the thickness.", "The cut breaks 15.6 Y–In (3.29 Å), 15.6 Y–Ru (2.96 Å) and 15.6 Y–Y (3.71 Å) bonds per nm², for the two new faces together.", "The slab is bare and stoichiometric. A learned potential (PET-OMat) chose its cut and starting positions, from which r²SCAN relaxed it. A reconstruction may have been missed, and no other thickness was tried."], "values": {"surface_energy_J_per_m2": 1.35, "work_function_eV": 2.49, "tensile_surface_stress_averaged_over_directions_N_per_m": 2.3, "outer_atoms_move_out_from_slab_middle_A": {"Y": -0.18}}, "structure": {"cell": {"a": 4.43, "b": 5.788, "c": 8.357}, "sites": [["Y", "4i", 0, 0, 0.2919], ["Ru", "4g", 0, 0.2909, 0], ["In", "2b", 0, 0.5, 0.5]], "relaxed_in": "r²SCAN", "starting_structure": "a calculated one from the Open Quantum Materials Database", "slab": {"atoms": 20, "thickness_A": 16.7, "surface_cell": {"a": 4.43, "b": 5.79, "gamma": 90.0}}}, "ground_state": {"method": "r²SCAN", "program": "dft", "energy_above_hull_meV_per_atom": 25, "magnetic_order": "none"}, "run_times": {"this_property": ["The learned potential PET-OMat, first guess at the structure, which DFT may not use (5 atoms): 9 s on 4 vCPUs (AMD EPYC).", "The learned potential PET-OMat, screening and relaxations of candidate slabs, 3 runs (at most 112 atoms): from 23 s (1 face) to 2.3 min (12 faces) on 16 vCPUs, summing to 3.3 min.", "r²SCAN relaxation in a fixed cell, 5 runs (cell with vacuum, 5 steps): from 28 s (20 atoms, 63 k-points) to 3.1 min (40 atoms, 28 k-points) on 16 vCPUs (Intel Xeon), summing to 6.3 min.", "r²SCAN single point, 8 runs: from 27 s (5 atoms, 2,366 k-points) to 1.9 min (40 atoms, 60 k-points, cell with vacuum) on 16 vCPUs (Intel Xeon), summing to 8.5 min.", "r²SCAN single point, 2 runs (5 atoms): 86 s (1,700 k-points) and 3.1 min (2,080 k-points) on 4 vCPUs (Intel Xeon).", "Together these used 5.1 vCPU-hours.", "These runs were for 5 cuts of its faces together."]}}